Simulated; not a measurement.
{"formula": "NiSO4", "space_group": "Pnma", "property": "electric field gradients and quadrupole couplings", "method": {"name": "r²SCAN+U (U = 2.4 eV on Ni)", "program": "our DFT code", "known_error": "In our tests on 74 crystals, none a known magnet or with a U, 83 quadrupole couplings lay typically 10% from the measured ones, but small ones can be far off, and in four salts with nearly degenerate d orbitals Fe's Mössbauer splittings were mostly 1.6 to 3 times too large."}, "notes": ["The gradients are for atoms at rest. Vzz is the tensor's principal value of largest size. A coupling is the size of eQVzz/h, for the isotope's tabulated quadrupole moment Q (Stone, IAEA, INDC(NDS)-0833, 2021). A site's number counts its element's sites in the structure's order.", "The gradient at Ni is less sure than the known error says. In our repeats of gradients over 0.3 × 10²¹ V/m² that passed our other checks, our DFT code's and VASP's sizes differed by over a quarter at 17 of 48 sites of Ni and 12 of 44 of Ir, against 4% of all others.", "The gradients are those of the magnetic state, whose order, uneven filling of the orbitals or slight distortion can give a site a gradient or an asymmetry that the structure's symmetry forbids. Where it makes a site's atoms differ, the largest is given. An NQR line leaves out the hyperfine field of that order, which would split it.", "The remaining notes are on the crystal's structure and ground state.", "In our tests on oxides of divalent Mn or Ni, the gap in r²SCAN with a U was mostly too narrow, by up to 1.8 eV.", "r²SCAN+U can choose the wrong magnetic order, or give one to a crystal that really has none."], "structure": {"cell": {"a": 8.58, "b": 6.508, "c": 4.735}, "sites": [["Ni", "4a", 0, 0, 0], ["S", "4c", 0.1782, 0.25, 0.4775], ["O", "4c", 0.1262, 0.25, 0.7787], ["O", "4c", 0.3537, 0.25, 0.4557], ["O", "8d", 0.1245, 0.0614, 0.3421]], "relaxed_in": "r²SCAN+U (U = 2.4 eV on Ni)", "starting_structure": "a guess, made by putting other elements into another crystal's structure, and relaxing or resizing it with learned potentials"}, "values": {"sites": {"Ni": {"Vzz_1e21_V_per_m2": 6.55, "asymmetry": 0.72, "isotope": "61Ni", "quadrupole_coupling_size_MHz": 25.7, "highest_NQR_line_MHz": 13.9}, "S": {"Vzz_1e21_V_per_m2": 1.17, "asymmetry": 0.22, "isotope": "33S", "quadrupole_coupling_size_MHz": 1.97, "highest_NQR_line_MHz": 0.994}, "O1": {"Vzz_1e21_V_per_m2": 14.5, "asymmetry": 0.35, "Vzz_axis": "towards a neighbouring S", "isotope": "17O", "quadrupole_coupling_size_MHz": 8.95, "highest_NQR_line_MHz": 2.63}, "O2": {"Vzz_1e21_V_per_m2": 14.6, "asymmetry": 0.49, "Vzz_axis": "towards a neighbouring S", "isotope": "17O", "quadrupole_coupling_size_MHz": 9.06, "highest_NQR_line_MHz": 2.6}, "O3": {"Vzz_1e21_V_per_m2": 14.0, "asymmetry": 0.32, "Vzz_axis": "towards a neighbouring S", "isotope": "17O", "quadrupole_coupling_size_MHz": 8.68, "highest_NQR_line_MHz": 2.56}}}, "ground_state": {"method": "r²SCAN+U", "program": "our DFT code", "energy_above_hull_meV_per_atom": 8, "magnetic_order": "antiferromagnetic"}, "notes_on_the_results": {"notes": ["By Löwdin's projections, O1's p orbital along the axis of Vzz holds 1.46 electrons, and the two across it 1.80 each on average; O2's p orbital along the axis of Vzz holds 1.46 electrons, and the two across it 1.81 each on average; O3's p orbital along the axis of Vzz holds 1.46 electrons, and the two across it 1.80 each on average. These counts move charge from anions to cations, so they compare only between sites with like neighbours, and to about 0.03 electron. In our tests such counts followed large changes of a gradient, but not always those of about 10%.", "The remaining notes are on the crystal's structure and ground state.", "The crystal lies 8 meV per atom above another structure of this formula, a measured one (COD 2310561) in space group Cmcm."]}, "run_times": {"this_property": ["Our DFT code, r²SCAN+U single point with electric field gradients (24 atoms, 144 k-points, spin-polarised): 68 s on 16 vCPUs (Intel Xeon).", "Our DFT code, r²SCAN+U single point (24 atoms, 144 k-points, spin-polarised): 84 s on 16 vCPUs (AMD EPYC).", "Together these used 41 vCPU-minutes."]}}